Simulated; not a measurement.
{"formula": "Rb2TeS2", "space_group": "Cmc2_1", "property": "spin–orbit splittings at the band edges", "method": {"name": "r²SCAN with spin–orbit coupling", "program": "dft", "known_error": "In our tests on 11 semiconductors with no atom heavier than tellurium, r²SCAN's split-off energies were typically 5% under the measured ones (in Carrier and Wei, arXiv:cond-mat/0403409), while its gaps are usually too narrow, and its spin splittings have had only one test against measurement (Sakano et al., arXiv:1205.3005)."}, "notes": ["The bands, and so the gap, were made self-consistent with spin–orbit coupling, with no atom moved.", "Coordinates of k are in the reciprocal axes of the conventional cell.", "The remaining notes are on the crystal's structure and ground state.", "The gap in r²SCAN+rVV10 is typically 20 to 30% too narrow, by our tests."], "structure": {"cell": {"a": 7.621, "b": 10.672, "c": 7.789}, "sites": [["Rb", "4a", 0, 0.0713, 0], ["Rb", "4a", 0, 0.3945, 0.1932], ["Te", "4a", 0, 0.2801, 0.6434], ["S", "8b", 0.2405, 0.3402, 0.8309]], "relaxed_in": "r²SCAN+rVV10", "starting_structure": "a calculated one, made by putting other elements into a structure from the Materials Project or the Crystallography Open Database and relaxing it with the learned potential PET-OMat"}, "values": {"r²SCAN_gap_without_the_coupling_eV": 1.41, "r²SCAN_gap_with_the_coupling_eV": 1.36, "valence_top_at": "near k = (0, 1, 0.17)", "conduction_bottom_at": "near k = (0, 0.67, 0)", "valence_spin_splitting_meV": 0, "conduction_spin_splitting_meV": 17, "conduction_spin_splitting_coefficient_α_eV_Å": 0.56}, "ground_state": {"method": "r²SCAN+rVV10", "program": "dft", "energy_above_hull_meV_per_atom": 0, "magnetic_order": "none"}, "notes_on_the_results": {"notes": ["Without the coupling, neither edge is a threefold level that lies clear of the other bands, so no split-off energy is given.", "Spins at the valence edge: the band's two branches lie within 1 meV of each other. The edge lies 0.134 Å⁻¹ from the zone-boundary point k = (0, 1, 0), where time reversal makes them meet, and 29 meV higher than the band there. That is more than the splitting, so the edge has been moved by something else, and no linear coefficient describes it.", "Spins at the conduction edge: the band's two branches lie 17 meV apart. The edge lies 0.196 Å⁻¹ from the zone-boundary point k = (0, 1, 0), where time reversal makes them meet, and 7.7 meV lower than the band there. Near that point they part by 2αk, with a linear coefficient α of 0.56 eV Å along [1 0 0] and next to nothing across it. The edge was found in a direction in which α is under 0.05 eV Å. The spins keep mostly to one axis, along [0 1 0]. Their component along it makes up 100% of their squared length, with each direction of k weighted by its splitting squared. Rashba's pattern makes up 56% of the spins' squared length, with the same weights."]}, "run_times": {"this_property": ["r²SCAN single point, 2 runs (10 atoms): 10 s (36 k-points) and 38 s (128 k-points) on 4 vCPUs (Intel Xeon).", "r²SCAN single point with band energies, 2 runs (10 atoms, 36 k-points): 19 s (bands at 54 k-points) and 27 s (bands at 18 k-points) on 4 vCPUs (Intel Xeon).", "r²SCAN+SOC single point with band energies (10 atoms, 36 k-points, with a search for the band edges over many further k-points): 20 s on 16 vCPUs (AMD EPYC).", "Together these used 12 vCPU-minutes."]}}